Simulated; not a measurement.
{"subject": "MgZnO₂ with In on 3.12% of the Mg sites (6.6×10²⁰ cm⁻³)", "series": ["Dopants on 3.12% of the Mg sites of MgZnO₂ (6.6×10²⁰ cm⁻³)", "In on Mg in MgZnO₂"], "host": {"name": "MgZnO₂", "space_group": "Pmc2_1", "conventional_vectors_ang": {"a": [-3.265, 0.0, 0.0], "b": [0.0, 5.614, 0.0], "c": [0.0, 0.0, -5.153]}, "about": "Its lattice was relaxed beforehand in our DFT code, with r²SCAN. It's an ordered model of an alloy whose real crystals are usually disordered.", "conduction_edge_at": "Γ", "valence_edge_at": "Γ"}, "cell": {"about": "One neutral dopant in a periodic cell with the undoped lattice, so the dopants form an ordered array, all of them substitutional, with no pairs, clusters or compensating defects. It doesn't show whether so much can be dissolved, or how much of it would be active in a real sample. In particular, one neutral dopant can't form a negative DX centre by taking another's electron.", "formula": "Mg31Zn32O64In", "nearest_dopants_apart_ang": 12.2, "vectors_ang": [[6.529, 0.0, 10.305], [6.529, 0.0, -10.305], [6.529, 11.228, 0.0]]}, "structure": {"method": "r²SCAN in VASP 6.6.1 (our patched build), on a k-mesh of 3×3×3, through Γ, with our own optimiser. PBEsol first relaxed 6 starts with no symmetry in a cell of 64 atoms: the dopant on its site, with its neighbours moved out or in, with a bond broken in either of two ways, and shaken. r²SCAN then relaxed the lowest few there, each with the symmetry that it nearly had, and the best once more with no symmetry and a bond stretched. The lowest, and up to three others that might be lower at this concentration, were then relaxed in this cell. A form with less symmetry is taken only if it's lower by about 0.03 eV. In r²SCAN, a dopant whose valence differs from the replaced atom's began with a moment, and unless one is given lost it, or was lower without it. A hybrid's own relaxation, which wasn't run, might trap a carrier that this leaves free.", "site": "Mg site, beside 4 O", "point_group": "m", "keeps_the_site's_symmetry": true, "dopant's_move_ang": 0.02, "bonds_ang": ["O 2.066", "O 2.066", "O 2.076", "O 2.090"], "the_replaced_atom's_bonds_ang": ["O 1.957", "O 1.957", "O 1.967", "O 1.973"], "atoms_near_the_dopant_ang": ["In 0.000 0.000 0.000", "O 1.722 0.965 0.611", "O -1.722 0.965 0.611", "O 0.000 -1.974 0.643", "O 0.000 -0.043 -2.089", "O 0.000 -0.035 3.137", "Zn 1.662 0.934 2.637", "Zn -1.662 0.934 2.637", "Zn -1.679 0.942 -2.640", "Zn 1.680 0.942 -2.640", "Mg 0.000 -1.942 2.631", "Mg 0.000 -1.952 -2.649", "Zn 1.652 2.862 -0.026", "Zn -1.652 2.862 -0.026", "Mg 3.317 -0.001 -0.025", "Mg -3.317 -0.001 -0.025", "Zn -1.677 -2.867 -0.025", "Zn 1.678 -2.867 -0.025", "O 0.000 3.749 0.592", "O -3.264 -1.864 0.584", "O 3.264 -1.864 0.584", "O -1.632 2.801 -2.006", "O 1.632 2.801 -2.006", "O 1.629 -2.811 -2.004", "O -1.629 -2.811 -2.004", "O 3.266 -0.034 -1.991", "O -3.266 -0.034 -1.991"]}, "lattice_strain": {"method": "r²SCAN in VASP 6.6.1 (our patched build): the doped cell's stress, less the undoped cell's and corrected for the plane waves' cutoff and the forces left on its atoms, over the host's stiffness. This is the strain that would free the cell, to first order, averaged over the dopant's orientations. It includes the free carriers' own effect. The bands below are at the undoped lattice, and the gap's further change is the undoped host's under this strain, in r²SCAN.", "known_error": "Against measured lattices, for 17 dopants in Si, Ge, diamond, GaAs, GaSb and two oxides, the median error in the strain over the dopants' density was 0.25 Å³, or 9%, with every sign right, which passed our check. In those oxides, Nb's in SrTiO₃ was 1% too large, and Sn's in In₂O₃ 37% too small. It has no layered host.", "mean_linear_strain_percent": 0.248, "by_axis_percent": {"along a": 0.237, "along b": 0.214, "along c": 0.293}, "linear_strain_over_the_dopants'_density_ang3": 3.75, "gap's_further_change_eV": -0.024}, "bands": {"method": "Each method is a self-consistent run in VASP 6.6.1 (our patched build) on the structure above, with a Gaussian smearing of 0.08 eV and no spin–orbit coupling. Our own script unfolds its orbitals by projecting them on the host's Bloch states. A doped cell's band edge is where most of the weight of the host's edge state has gone, so the dopant's own states may lie in the gap beyond it. Where the dopant splits degenerate states, an edge or valley is the mean of those that fold onto one k-point of the cell. Changes are from the same cell with no dopant, and an edge's own shift is against the mean potential at the cores of the host's atoms beyond the dopant's neighbours. A share on an atom is that of the weight within all the atoms' spheres. Carriers count as free where over half of their orbital (or 35%, if that gives a whole number of them) lies on the host's few states nearest the edge, or nearly all on its nearest dozen, and the edge itself holds some. Two filled orbitals that share one such state evenly count as one. The plane waves reach 430 eV, with the PAW files In_d_GW, Mg_GW, O_GW and Zn_GW. The undoped host's Fermi surface for that many carriers comes from fine k-meshes of its primitive cell, in the same method, at 0 K, and gives the rigid bands' values. The unfolded band's shift and slope at one pair of k-points then give the values with the dopant, and those with the same carriers in a uniform background in its place. Those points lie away from the array's Bragg planes, on HSE06's surface for the nearest of 0.5, 1, 2 or 3 carriers in the cell. An ordered array also slows an orbital just by mixing in the host's states that it folds nearby, as a random alloy wouldn't. So the slope is divided by that which the same mixture of up to 14 of the nearest would have in the rigid bands. The Fermi level and the edges keep the array's repulsion between those states, except among nearly level ones, whose mean is taken. The optical mass is ne²/ε₀ωp², with ωp unscreened, so a measured plasma edge lies lower by about √ε∞. It has no enhancement by phonons. None of these functionals has the carriers' dynamical screening, which narrows a real doped crystal's gap, and only the hybrid has part of their exchange. The absorption edge is the lowest vertical transition that the carriers don't block, whether or not it's allowed, with no excitons or band tails. The band that holds no carriers is taken to shift as its edge does. The array folds host states near the conduction edge onto each other, and the dopant's self-consistent potential mixes them. The scattering potential is the root-mean-square matrix element between those that first become nearly level, about 0.78 eV from the edge and 0.56 Å⁻¹ apart, times the cell's volume. Where a second band is nearly level at the same wavevector, the mean includes the element with it too, which may be zero by symmetry. In the Born approximation the rate of scattering between them goes as its square. It isn't a mobility, and says nothing of scattering between other states. It's left out where the dopant mixes them strongly with further levels.", "known_error": "The masses missed our check against measured plasma energies: for 10 pairs of host and dopant, HSE06's median error was 32%, and the meta-GGAs' 19 to 34%. In HSE06, Mo in In₂O₃ got no mass, and counts as a miss. P in Ge was within 1%, Sn in In₂O₃ about 10% too light, C in GaAs 45% too heavy, and Nb in SrTiO₃ 65% too light. Two labs' masses for Al in ZnO themselves differ by a factor of 1.8. The rise of the absorption edge, or of the Fermi level over the valence edge, missed our check: for 10 donors in oxides and GaN, HSE06's was always above the measured one, by a median of 0.24 eV, or 82%, and the meta-GGAs' by 0.23 to 0.29 eV. It had the right order in 39 of the 41 pairs of one lab's samples that differ by over 0.05 eV. The gap's narrowing by carriers missed our check: for Si in β-Ga₂O₃ and Zn in GaAs, HSE06 gave only about 12% of that inferred from measurements, and the meta-GGAs about 5%. In our tests on F in ZnO and Al in Si, a cutoff of 620 eV with finer grids moved the meta-GGAs' change of gap, Fermi level and mass by at most 1%. For Al in 54 atoms of Si, a finer k-mesh moved HSE06's by 3%, 1% and under 1%. The array's shape matters. For 147 dopants in two shapes of cell, scaled to one concentration, r²SCAN's change of gap differed by a median of 0.012 eV (28% of it), and for one in ten by over 0.04 eV, or more than its own size. Between two shapes of cell, for 120 donors and acceptors in r²SCAN, the dopant's effect on the Fermi level differed by a median of 0.006 eV (2% of its depth), and for one in ten by over 0.04 eV (9%). Its effect on the mass differed by under 4% of the mass for nine in ten.", "r²SCAN, a meta-GGA": {"k_mesh": "3×3×3, through Γ", "spin": "It was run without spin.", "outcome": "Each dopant gives 1 free electron to the host's conduction band, or 6.6×10²⁰ cm⁻³.", "undoped_gap_eV": 2.659, "gap_change_eV": -0.162, "conduction_edge": {"shift_eV": -0.179, "weight_kept_percent": 94, "on_the_dopant_percent": 8.5}, "valence_edge": {"shift_eV": -0.016, "weight_kept_percent": 97, "on_the_dopant_percent": 0.0, "split_between": [{"shift_eV": -0.044, "weight_percent": 20}, {"shift_eV": -0.002, "weight_percent": 75}]}, "free_electrons": {"with_the_dopant": {"fermi_level_above_the_conduction_edge_eV": 0.675, "fermi_level_above_the_valence_edge_eV": 3.171, "absorption_edge's_rise_eV": 0.518, "optical_mass_in_electron_masses": 0.469, "unscreened_plasma_energy_eV": 1.39}, "undoped_in_a_uniform_background": {"gap_change_eV": -0.014, "fermi_level_above_the_conduction_edge_eV": 0.754, "absorption_edge's_rise_eV": 0.745, "optical_mass_in_electron_masses": 0.438, "unscreened_plasma_energy_eV": 1.44}, "undoped_with_rigid_bands": {"fermi_level_above_the_conduction_edge_eV": 0.752, "absorption_edge's_rise_eV": 0.757, "optical_mass_in_electron_masses": 0.438, "optical_mass_by_axis": {"along a": 0.429, "along b": 0.448, "along c": 0.439}, "unscreened_plasma_energy_eV": 1.44, "states_at_the_fermi_level_per_eV_cm3": 1.6e+21}, "rigid_bands'_change_with_spin_orbit_coupling": {"fermi_level's_depth_eV": 0.0, "optical_mass_percent": 0}}, "band_at_the_fermi_surface": {"slope_over_the_undoped_band's": 0.93, "with_only_the_seven_nearest_put_down_to_the_array": 0.92, "with_the_array's_own_slowing": 0.77, "weight_kept_percent": 76, "on_the_dopant_percent": 15.0, "mostly_in_its_shell": "s", "on_the_replaced_atom_when_undoped_percent": 0.3}, "scattering_potential_for_electrons_eV_ang3": 260.0}, "TASK, a meta-GGA made for band gaps": {"k_mesh": "3×3×3, through Γ", "spin": "It was run without spin.", "outcome": "Each dopant gives 1 free electron to the host's conduction band, or 6.6×10²⁰ cm⁻³.", "undoped_gap_eV": 3.782, "gap_change_eV": -0.252, "conduction_edge": {"shift_eV": -0.267, "weight_kept_percent": 90, "on_the_dopant_percent": 10.0, "split_between": [{"shift_eV": -0.267, "weight_percent": 90}, {"shift_eV": 1.203, "weight_percent": 9}]}, "valence_edge": {"shift_eV": -0.015, "weight_kept_percent": 98, "on_the_dopant_percent": 0.1}, "free_electrons": {"with_the_dopant": {"fermi_level_above_the_conduction_edge_eV": 0.557, "fermi_level_above_the_valence_edge_eV": 4.086, "absorption_edge's_rise_eV": 0.309, "optical_mass_in_electron_masses": 0.517, "unscreened_plasma_energy_eV": 1.33}, "undoped_in_a_uniform_background": {"gap_change_eV": -0.048, "fermi_level_above_the_conduction_edge_eV": 0.691, "absorption_edge's_rise_eV": 0.648, "optical_mass_in_electron_masses": 0.456, "unscreened_plasma_energy_eV": 1.41}, "undoped_with_rigid_bands": {"fermi_level_above_the_conduction_edge_eV": 0.687, "absorption_edge's_rise_eV": 0.691, "optical_mass_in_electron_masses": 0.458, "optical_mass_by_axis": {"along a": 0.446, "along b": 0.473, "along c": 0.458}, "unscreened_plasma_energy_eV": 1.41, "states_at_the_fermi_level_per_eV_cm3": 1.6e+21}}, "band_at_the_fermi_surface": {"slope_over_the_undoped_band's": 0.89, "with_only_the_seven_nearest_put_down_to_the_array": 0.87, "with_the_array's_own_slowing": 0.62, "weight_kept_percent": 63, "on_the_dopant_percent": 18.0, "mostly_in_its_shell": "s", "on_the_replaced_atom_when_undoped_percent": 0.3}, "scattering_potential_for_electrons_eV_ang3": 340.0, "notes": ["The mass with the dopant is rough, and may change much with the cell, since the band keeps only 63% of its weight at the sampled k-points."]}, "LAK, a meta-GGA made for gaps and bonding": {"k_mesh": "3×3×3, through Γ", "spin": "It was run without spin.", "outcome": "Each dopant gives 1 free electron to the host's conduction band, or 6.6×10²⁰ cm⁻³.", "undoped_gap_eV": 2.854, "gap_change_eV": -0.156, "conduction_edge": {"shift_eV": -0.172, "weight_kept_percent": 94, "on_the_dopant_percent": 8.5}, "valence_edge": {"shift_eV": -0.016, "weight_kept_percent": 97, "on_the_dopant_percent": 0.0}, "free_electrons": {"with_the_dopant": {"fermi_level_above_the_conduction_edge_eV": 0.663, "fermi_level_above_the_valence_edge_eV": 3.361, "absorption_edge's_rise_eV": 0.51, "optical_mass_in_electron_masses": 0.471, "unscreened_plasma_energy_eV": 1.39}, "undoped_in_a_uniform_background": {"gap_change_eV": -0.004, "fermi_level_above_the_conduction_edge_eV": 0.741, "absorption_edge's_rise_eV": 0.74, "optical_mass_in_electron_masses": 0.44, "unscreened_plasma_energy_eV": 1.44}, "undoped_with_rigid_bands": {"fermi_level_above_the_conduction_edge_eV": 0.74, "absorption_edge's_rise_eV": 0.744, "optical_mass_in_electron_masses": 0.44, "optical_mass_by_axis": {"along a": 0.431, "along b": 0.449, "along c": 0.441}, "unscreened_plasma_energy_eV": 1.44, "states_at_the_fermi_level_per_eV_cm3": 1.6e+21}}, "band_at_the_fermi_surface": {"slope_over_the_undoped_band's": 0.94, "with_only_the_seven_nearest_put_down_to_the_array": 0.92, "with_the_array's_own_slowing": 0.77, "weight_kept_percent": 77, "on_the_dopant_percent": 15.0, "mostly_in_its_shell": "s", "on_the_replaced_atom_when_undoped_percent": 0.3}, "scattering_potential_for_electrons_eV_ang3": 260.0}, "no_result": {"HSE06": "It wasn't run in this cell."}, "agreement": "The methods agree on the number of free carriers. At the undoped lattice the gap narrows in r²SCAN, TASK and LAK. Against the rigid bands', the optical mass changes by no more than 8% in r²SCAN and LAK, and rises in TASK. That difference may be due to the correction for the array, rather than to the functionals."}, "run_times": ["PBEsol relaxation of a doped cell in VASP, 6 runs (64 atoms): 209 to 398 s each on 8 vCPUs (AMD EPYC).", "r²SCAN relaxation of a doped cell in VASP, 3 runs (64 to 128 atoms): 1,413 to 4,056 s each on 32 vCPUs (AMD EPYC).", "r²SCAN bands of the doped cell in VASP (128 atoms): 1,757 s on 32 vCPUs (AMD EPYC).", "r²SCAN bands of the undoped cell in VASP (128 atoms): 1,549 s on 32 vCPUs (Intel Xeon).", "r²SCAN bands of the undoped cell with carriers in a uniform background in VASP (128 atoms): 1,183 s on 32 vCPUs (AMD EPYC).", "TASK bands of the doped cell in VASP (128 atoms): 2,424 s on 32 vCPUs (AMD EPYC).", "TASK bands of the undoped cell in VASP (128 atoms): 2,037 s on 32 vCPUs (AMD EPYC).", "TASK bands of the undoped cell with carriers in a uniform background in VASP (128 atoms): 1,619 s on 32 vCPUs (AMD EPYC).", "LAK bands of the doped cell in VASP (128 atoms): 1,849 s on 32 vCPUs (AMD EPYC).", "LAK bands of the undoped cell in VASP (128 atoms): 1,264 s on 32 vCPUs (AMD EPYC).", "LAK bands of the undoped cell with carriers in a uniform background in VASP (128 atoms): 1,695 s on 32 vCPUs (Intel Xeon).", "r²SCAN stress of the doped cell in VASP (128 atoms): 2,944 s on 32 vCPUs (Intel Xeon).", "r²SCAN stress of the undoped cell in VASP (128 atoms): 3,729 s on 32 vCPUs (AMD EPYC)."]}